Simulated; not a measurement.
{"material": "amorphous SiO₂/largely crystalline HfO₂ with an oxide layer of 75% La and 25% Ga", "family": "dipole layers between amorphous silica and largely crystalline hafnia", "design": {"dopant": "La", "codopant": "Ga", "share": 25}, "added_cations_1e14_per_cm2": {"Ga": 1.81, "La": 5.44}, "method": "Learned potentials made this structure. NEP89 quenched the two films, and PET-MAD relaxed them, and then, with every mass set to 25 u, melted the middle of the stack at 5000 K, held it at 3200 K for 4.5 ps, cooled it to 1400 K in 9 ps and then to 100 K, and relaxed it. r²SCAN at 500 eV (PAW, Γ point, dipole correction) then relaxed it for up to 12 steps, towards 0.12 eV/Å. Atoms tagged 0 stayed where the potentials put them, and those tagged 2 moved as one body. The undoped stacks' and crystalline oxides' values were calculated beforehand in the DFT code, with the same PAW files. A threshold shift is the vacuum step of a blank, which is the same stack with a layer of HfO₂, less this stack's.", "check_against_measurements": "This method missed its check: for six elements, differences between mean shifts were 0.32 V off, where 0.25 was allowed and predicting no change gives 0.44. That supports a large change's direction, and not its size. The other quantities are unchecked. No measured shift was compared for Ga.", "limits": "There is no silicon channel, gate metal or fixed charge, and the layer was put at the interface by hand. The potentials have no explicit long-range electrostatics. PET-MAD's energies favour large dipoles more than r²SCAN's do, so it probably exaggerates differences between layers. The slab's free faces can set its gap. The melt's height is fixed by an assumed volume for each oxide, which the added thickness mostly repeats.", "note": "This is one small glass. Its step scatters from glass to glass by 0.6 to 1.2 V, depending on the layer, so only the mean of many is a prediction. A state's shares are as the DFT code divides it among the atoms, and another division would give other shares.", "zero_of_the_shifts": "The blank only adds HfO₂ to HfO₂, which should shift nothing, yet its vacuum step lies 0.26 ± 0.05 V from that of the stack with no layer, for an unknown cause. So the zero of these shifts is unsure by about that much, and those from the blank were mostly more negative than the measured ones.", "threshold_shift_of_all_cells_V": {"mean": -0.557, "standard_error": 0.062, "cells": 128, "mean_from_the_stack_with_no_layer": -0.292}, "r2SCAN": {"vacuum_step_hafnia_less_silica_eV": 0.538, "slab_gap_eV": 3.372, "highest_filled_state_shares": {"O": 0.95, "Si": 0.0, "Hf": 0.04, "Ga": 0.0, "La": 0.01}, "lowest_empty_state_shares": {"O": 0.62, "Si": 0.18, "Hf": 0.01, "Ga": 0.05, "La": 0.13}, "threshold_shift_V": -0.992, "largest_force_left_eV_per_angstrom": 0.065, "dopants": {"Ga": {"effective_coordination_number": 3.42, "oxygen_bond_angstrom": 1.823, "share_of_its_oxygens_on_Si": 0.29, "share_of_its_oxygens_on_Hf": 0.43}, "La": {"effective_coordination_number": 4.6, "oxygen_bond_angstrom": 2.388, "share_of_its_oxygens_on_Si": 0.38, "share_of_its_oxygens_on_Hf": 0.62}}, "Si_O_Si_bridges": 43, "oxygens_on_one_Si": 10, "O_O_bonds": 0}, "structure_from_the_learned_potentials": {"cell_angstrom": [10.5, 10.5, 30.0], "elements": "O O Si Si Si O O O Si O O Si O O Si O Si O Si Si O O O O O Si O Si O O O O Si O Si Si O O Si O O O O Si O O O O O O Si O O Si O O O O O O Si O Si O Si Si O O O Si Si O O O O O O O Hf O O Hf O Hf O Hf Hf O Hf O Hf Hf O O Hf O O O Hf O O O O O O Hf O O Hf O O Hf O O Hf O Hf O Hf O Hf Hf Hf O Hf O Hf O O O Hf O O O O O O O O O Hf O O Hf Ga O O O O La O O La La O O O La O O La La Ga O", "tags": "11100011100110011011101000011110000000100010011110101111001111101011100022111121112122111221121122212221122111211111211112212211121212112211111211111111111111111111", "positions_angstrom": [[3.254, 2.37, 10.275], [8.368, 1.783, 10.833], [0.612, 7.989, 10.06], [5.177, 0.056, 7.181], [10.236, 8.836, 7.566], [8.065, 0.122, 8.88], [4.06, 7.037, 19.204], [5.453, 6.46, 10.414], [7.107, 2.705, 11.266], [1.141, 4.42, 7.96], [4.697, 5.555, 6.0], [1.604, 8.987, 14.197], [0.166, 9.188, 13.399], [2.021, 5.082, 5.595], [1.091, 3.98, 6.394], [2.076, 8.499, 10.576], [2.697, 9.713, 11.443], [6.965, 6.523, 7.143], [8.235, 0.224, 10.474], [4.864, 5.08, 9.82], [0.981, 6.543, 9.418], [5.476, 10.496, 8.744], [8.277, 6.503, 9.655], [4.266, 1.364, 6.782], [8.49, 2.088, 7.151], [3.159, 6.142, 6.126], [2.283, 10.496, 5.81], [5.505, 0.255, 10.31], [1.983, 4.045, 11.839], [10.15, 7.662, 11.343], [4.813, 4.2, 11.273], [9.384, 10.019, 6.771], [2.674, 8.983, 6.324], [4.204, 9.258, 6.901], [2.622, 1.268, 6.794], [8.585, 3.684, 6.807], [8.774, 4.814, 7.988], [2.877, 6.382, 7.713], [1.896, 1.596, 9.871], [6.706, 0.15, 6.574], [2.934, 7.616, 5.442], [1.292, 8.655, 7.155], [2.717, 9.382, 13.032], [8.154, 0.487, 7.302], [1.854, 2.555, 6.215], [6.816, 10.065, 11.007], [3.239, 4.96, 9.691], [7.73, 7.376, 19.196], [7.365, 4.076, 10.43], [9.471, 7.399, 7.374], [3.435, 3.285, 11.639], [7.084, 4.106, 6.216], [8.924, 2.765, 15.79], [9.519, 8.754, 12.348], [5.789, 1.814, 10.74], [7.579, 7.318, 15.4], [10.009, 3.853, 5.961], [5.543, 4.683, 8.364], [4.248, 10.13, 11.122], [9.342, 10.094, 11.454], [8.411, 5.309, 10.788], [9.905, 4.721, 11.046], [0.436, 3.534, 11.534], [2.164, 1.002, 8.354], [7.636, 8.763, 14.663], [2.068, 5.464, 8.776], [1.734, 7.567, 14.885], [1.74, 0.431, 11.002], [8.147, 8.404, 13.106], [8.352, 6.4, 8.006], [6.032, 5.204, 6.89], [10.206, 9.215, 9.147], [9.363, 3.388, 22.914], [1.858, 10.249, 22.295], [10.024, 1.843, 21.038], [2.336, 8.536, 17.44], [10.447, 8.688, 20.187], [8.537, 10.052, 15.082], [3.3, 8.649, 22.743], [2.118, 3.422, 18.861], [7.63, 4.539, 20.957], [1.075, 6.994, 16.817], [9.942, 8.733, 24.558], [5.897, 3.769, 21.63], [1.888, 1.654, 24.22], [3.069, 1.612, 22.557], [8.696, 9.122, 19.078], [4.993, 5.766, 21.669], [3.79, 5.043, 18.922], [4.117, 3.431, 22.709], [8.675, 1.47, 22.709], [0.63, 0.176, 20.629], [2.134, 0.102, 18.983], [6.799, 4.805, 23.454], [5.948, 10.376, 21.568], [0.4, 1.473, 16.638], [9.754, 7.083, 22.672], [7.201, 7.796, 24.485], [5.925, 6.669, 23.533], [6.526, 4.691, 15.997], [9.868, 10.224, 22.418], [1.493, 3.605, 22.42], [1.969, 8.7, 24.373], [6.815, 1.986, 21.904], [2.7, 8.442, 20.742], [0.614, 6.975, 24.133], [1.712, 6.864, 22.435], [2.054, 1.827, 20.763], [5.928, 7.136, 20.268], [2.404, 5.244, 20.606], [1.881, 5.08, 24.443], [5.978, 10.308, 16.824], [10.351, 5.484, 16.04], [5.117, 8.581, 17.237], [8.953, 1.84, 17.639], [7.848, 9.785, 20.701], [8.708, 5.292, 22.674], [10.034, 0.337, 18.781], [0.756, 3.534, 20.43], [9.992, 3.313, 18.625], [0.954, 6.918, 20.501], [3.012, 5.225, 22.734], [0.5, 3.437, 24.114], [7.767, 5.801, 12.225], [8.371, 8.592, 23.08], [9.884, 1.472, 24.401], [3.709, 9.031, 18.896], [10.175, 5.244, 20.922], [1.512, 10.208, 15.256], [7.368, 10.386, 23.077], [3.619, 1.906, 19.186], [9.904, 5.263, 24.454], [0.637, 6.265, 18.66], [5.385, 8.44, 22.296], [7.395, 7.002, 22.004], [5.824, 1.604, 15.783], [3.93, 6.816, 23.795], [4.296, 0.073, 22.981], [2.765, 5.648, 17.065], [7.699, 10.497, 17.798], [0.98, 10.104, 17.322], [4.469, 1.018, 20.742], [4.492, 0.464, 18.012], [0.676, 10.322, 24.007], [5.932, 6.16, 12.146], [7.303, 2.879, 18.097], [5.495, 9.114, 19.902], [10.366, 2.914, 12.902], [4.612, 3.486, 20.072], [10.006, 1.153, 14.34], [5.874, 5.498, 18.907], [4.231, 3.306, 17.563], [8.38, 4.925, 14.729], [5.124, 6.706, 15.882], [10.207, 8.567, 17.271], [0.621, 2.548, 10.198], [7.027, 2.766, 12.876], [8.241, 5.066, 18.836], [3.79, 2.408, 12.93], [5.194, 6.45, 13.685], [1.2, 3.744, 16.801], [5.49, 1.137, 13.58], [5.926, 3.166, 16.871], [6.105, 9.443, 14.813]]}, "structure_after_r2SCAN": {"cell_angstrom": [10.5, 10.5, 30.0], "elements": "O O Si Si Si O O O Si O O Si O O Si O Si O Si Si O O O O O Si O Si O O O O Si O Si Si O O Si O O O O Si O O O O O O Si O O Si O O O O O O Si O Si O Si Si O O O Si Si O O O O O O O Hf O O Hf O Hf O Hf Hf O Hf O Hf Hf O O Hf O O O Hf O O O O O O Hf O O Hf O O Hf O O Hf O Hf O Hf O Hf Hf Hf O Hf O Hf O O O Hf O O O O O O O O O Hf O O Hf Ga O O O O La O O La La O O O La O O La La Ga O", "tags": "11100011100110011011101000011110000000100010011110101111001111101011100022111121112122111221121122212221122111211111211112212211121212112211111211111111111111111111", "positions_angstrom": [[3.232, 2.415, 10.257], [8.37, 1.861, 10.749], [0.638, 8.006, 10.04], [5.177, 0.056, 7.181], [10.236, 8.836, 7.566], [8.065, 0.122, 8.88], [4.142, 7.215, 19.041], [5.461, 6.501, 10.371], [7.099, 2.766, 11.195], [1.141, 4.42, 7.96], [4.697, 5.555, 6.0], [1.652, 9.051, 14.111], [0.203, 9.257, 13.338], [2.021, 5.082, 5.595], [1.091, 3.98, 6.394], [2.115, 8.545, 10.476], [2.711, 9.751, 11.374], [6.965, 6.523, 7.143], [8.236, 0.289, 10.468], [4.876, 5.104, 9.826], [0.991, 6.549, 9.41], [5.476, 10.496, 8.744], [8.267, 6.557, 9.63], [4.266, 1.364, 6.782], [8.49, 2.088, 7.151], [3.159, 6.142, 6.126], [2.283, 10.496, 5.81], [5.515, 0.319, 10.292], [1.957, 4.144, 11.76], [10.189, 7.71, 11.328], [4.796, 4.23, 11.262], [9.384, 10.019, 6.771], [2.674, 8.983, 6.324], [4.204, 9.258, 6.901], [2.622, 1.268, 6.794], [8.585, 3.684, 6.807], [8.774, 4.814, 7.988], [2.877, 6.382, 7.713], [1.885, 1.631, 9.861], [6.706, 0.15, 6.574], [2.934, 7.616, 5.442], [1.292, 8.655, 7.155], [2.759, 9.399, 12.942], [8.154, 0.487, 7.302], [1.854, 2.555, 6.215], [6.816, 10.156, 11.026], [3.255, 4.973, 9.665], [7.859, 7.54, 19.031], [7.344, 4.145, 10.373], [9.471, 7.399, 7.374], [3.402, 3.353, 11.608], [7.084, 4.106, 6.216], [9.006, 2.873, 15.63], [9.548, 8.826, 12.304], [5.788, 1.891, 10.638], [7.621, 7.473, 15.338], [10.009, 3.853, 5.961], [5.543, 4.683, 8.364], [4.244, 10.205, 11.065], [9.365, 10.173, 11.42], [8.394, 5.36, 10.753], [9.896, 4.792, 10.947], [0.419, 3.618, 11.465], [2.164, 1.002, 8.354], [7.656, 8.881, 14.552], [2.068, 5.464, 8.776], [1.783, 7.624, 14.766], [1.723, 0.466, 10.984], [8.158, 8.454, 13.005], [8.352, 6.4, 8.006], [6.032, 5.204, 6.89], [10.206, 9.215, 9.147], [9.454, 3.596, 22.723], [1.948, 10.456, 22.104], [10.114, 2.05, 20.85], [2.404, 8.669, 17.319], [10.554, 8.882, 20.004], [8.578, 10.167, 14.914], [3.391, 8.857, 22.552], [2.215, 3.617, 18.673], [7.676, 4.795, 20.736], [1.136, 7.13, 16.712], [10.033, 8.94, 24.367], [5.994, 3.96, 21.462], [1.979, 1.861, 24.029], [3.16, 1.82, 22.366], [8.786, 9.293, 18.914], [5.077, 5.963, 21.464], [3.858, 5.232, 18.764], [4.208, 3.638, 22.518], [8.766, 1.677, 22.518], [0.715, 0.381, 20.463], [2.236, 0.284, 18.823], [6.89, 5.012, 23.263], [6.042, 10.565, 21.383], [0.496, 1.607, 16.469], [9.845, 7.29, 22.482], [7.292, 8.003, 24.294], [6.016, 6.876, 23.342], [6.636, 4.797, 15.82], [9.959, 10.431, 22.227], [1.584, 3.812, 22.229], [2.06, 8.908, 24.182], [6.918, 2.186, 21.684], [2.81, 8.649, 20.574], [0.705, 7.183, 23.942], [1.802, 7.072, 22.244], [2.144, 2.04, 20.568], [6.036, 7.297, 20.064], [2.472, 5.445, 20.418], [1.971, 5.287, 24.252], [6.063, 10.455, 16.712], [10.442, 5.585, 15.915], [5.186, 8.742, 17.08], [9.056, 2.009, 17.502], [7.958, 9.96, 20.535], [8.799, 5.5, 22.484], [10.132, 0.509, 18.618], [0.85, 3.735, 20.239], [10.1, 3.48, 18.44], [0.992, 7.097, 20.352], [3.102, 5.433, 22.543], [0.591, 3.645, 23.923], [7.775, 5.864, 12.18], [8.461, 8.799, 22.889], [9.975, 1.68, 24.211], [3.792, 9.204, 18.761], [10.243, 5.424, 20.766], [1.614, 10.299, 15.134], [7.458, 10.593, 22.887], [3.717, 2.093, 19.006], [9.995, 5.47, 24.264], [0.649, 6.411, 18.524], [5.476, 8.648, 22.105], [7.48, 7.216, 21.818], [5.892, 1.741, 15.658], [4.021, 7.023, 23.604], [4.387, 0.28, 22.79], [2.842, 5.811, 16.932], [7.795, 10.661, 17.649], [1.076, 10.246, 17.197], [4.566, 1.205, 20.55], [4.586, 0.637, 17.853], [0.767, 10.53, 23.817], [5.966, 6.334, 12.115], [7.396, 3.026, 17.934], [5.614, 9.281, 19.704], [10.326, 3.058, 12.841], [4.722, 3.686, 19.878], [10.093, 1.223, 14.246], [5.953, 5.719, 18.608], [4.306, 3.466, 17.366], [8.509, 4.991, 14.602], [5.213, 6.8, 15.858], [10.292, 8.725, 17.105], [0.61, 2.591, 10.161], [7.017, 2.816, 12.792], [8.362, 5.25, 18.624], [3.688, 2.488, 12.918], [5.178, 6.639, 13.608], [1.364, 3.858, 16.583], [5.466, 1.226, 13.52], [6.014, 3.314, 16.729], [6.144, 9.588, 14.664]]}, "run_times": ["melt and quench of 2 cells with the learned potential PET-MAD, 64 runs (164 atoms): 2,234 to 7,259 s each on 4 vCPUs (AMD EPYC, Intel Xeon).", "r²SCAN relaxation, 128 runs (164 atoms): 120 to 1,363 s each on 16 vCPUs (AMD EPYC, Intel Xeon).", "HSE06 single point, 4 runs (164 atoms): 431 to 812 s each on 16 vCPUs (AMD EPYC, Intel Xeon)."]}